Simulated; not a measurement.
{"formula": "FeSbS", "space_group": "P2_1/c", "property": "point defect", "of": {"defect": "P on S's site"}, "method": {"name": "HSE06 supercell at one k-point, with the atoms held where r²SCAN left them after a search in PBEsol, and corrected for its size", "program": "VASP 6.6.1, with our DFT code for the band gap and the permittivities, and pydefect 0.10.1 for the correction", "known_error": "Only two deep acceptors' levels were checked, which were 0.06 and 0.13 eV deeper than measured."}, "notes": ["Charges from +1 to −1 were calculated, in a supercell of 72 atoms whose images lie 11.2 Å apart. There, at one mean-value k-point, away from Γ, VASP relaxed eight defect structures with PBEsol, and then, with r²SCAN, the best at each charge that the defect held. A relaxation stops, often at its first step in the second functional, once it is predicted to gain under 4 meV more in the first or 8 meV in the second, and that gain is counted. One that runs out of steps may have up to 50 meV left. The size correction (after Kumagai and Oba) uses a static permittivity of 33 to 35 by axis.", "HSE06 may make the gap of a non-magnetic compound of Fe far too wide, as it does pyrite's by over 1 eV, so levels may lie nearer one edge or both than is given."], "caution": "Some of these results are doubtful; see the notes after them.", "structure": {"cell": {"a": 6.018, "b": 5.908, "c": 5.996, "beta": 112.19}, "sites": [["Fe", "4e", 0.1986, 0.0169, 0.1972], ["Sb", "4e", 0.3527, 0.6319, 0.1305], ["S", "4e", 0.1415, 0.137, 0.8288]], "relaxed_in": "r²SCAN", "starting_structure": "a measured one from the Crystallography Open Database"}, "values": {"host_band_gap_eV": 1.31, "stable_charges": null, "transition_levels": null}, "ground_state": {"method": "r²SCAN", "program": "our DFT code", "energy_above_hull_meV_per_atom": 114, "magnetic_order": "none"}, "notes_on_the_results": {"notes": ["VASP then ran HSE06 on two of the defect's structures and on the perfect cell, with the atoms held. Those are the states that were stable in r²SCAN or might become so, and the hybrid hasn't tested any other charge. The valence-band top is the perfect cell's highest level, moved by r²SCAN's step from its k-point to the true top, and the gap of 1.3 eV is HSE06's by our DFT code. These values leave out spin–orbit coupling, which hardly changes the ground state's gap.", "The defect seems to be neutral at every Fermi level, with no level found in the gap. No positive state was found to be stable in the gap. No negative state was found to be stable in the gap.", "Counting from the valence-band top, the study from r²SCAN's energies, in the same gap, has (0/−1) at 0.59 eV.", "At a charge of 0, with one unpaired electron, it has 3 Fe at 2.22 to 2.30 Å and 1 Sb at 2.55 Å, where S had 3 Fe at 2.19 to 2.26 Å and 1 Sb at 2.59 Å.", "At a charge of 0, HSE06 leaves a force of 1.2 eV/Å, net of any in the perfect cell, on an atom, so that state might gain up to some tenths of an eV by relaxing.", "At a charge of 0 the host's own atoms have taken moments in the hybrid, which the runs without spin lack. That can make it far too stable, so these levels and energies can't be trusted.", "In our runs such a defect very seldom keeps an odd electron at every Fermi level, so another stable charge and its level may well have been missed. Only the nearest neighbours are listed, so longer bonds may be left out.", "The remaining notes are on the crystal's structure and ground state.", "Without spin–orbit coupling, a narrow gap in r²SCAN of a compound of Sb, Te, Hg or Tl can be too wide as well as too narrow."]}, "run_times": {"this_property": ["Our DFT code, r²SCAN single point (12 atoms, 48 k-points): 9 s on 4 vCPUs (AMD EPYC).", "Our DFT code, HSE06 single point with band energies (12 atoms, 80 k-points, bands at 4 k-points): 2.6 min on 16 vCPUs (AMD EPYC).", "Our DFT code, HSE06 single point (12 atoms, 80 k-points): 82 s on 16 vCPUs (AMD EPYC).", "Our DFT code, r²SCAN single point with band energies (12 atoms, 96 k-points, bands at 4 k-points): 12 s on 4 vCPUs (AMD EPYC).", "Our DFT code, r²SCAN DFPT Γ-point phonons, permittivity and Born charges with their ground state (12 atoms, 120 k-points, further k-points of its own for the field's response): 58 s on 16 vCPUs (AMD EPYC).", "pydefect, finite-size charge corrections, 8 runs: 2 to 4 s each on 4 vCPUs (AMD EPYC), summing to 22 s.", "Its runs, timed or not, include those on the perfect crystal, and the semilocal search for the defect's structures."]}}